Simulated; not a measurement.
{"formula": "Ba2Pd6SnSi", "space_group": "C2/m", "property": "electric field gradients and quadrupole couplings", "method": {"name": "r²SCAN", "program": "our DFT code", "known_error": "In our tests on 74 crystals, 83 quadrupole couplings of various elements lay typically 10% from the measured ones, and within 25% four times in five, though small ones can be far off."}, "notes": ["The gradients are for atoms at rest. Vzz is the tensor's principal value of largest size. A coupling is the size of eQVzz/h, for the isotope's tabulated quadrupole moment Q (Stone, IAEA, INDC(NDS)-0833, 2021). A site's number counts its element's sites in the structure's order.", "Spin–orbit coupling is left out, which can move the gradients at and beside Sn. In our tests it moved some heavy elements' by next to nothing, and Bi's in Bi₂Se₃ by over half."], "caution": "Some of these results are doubtful; see the notes after them.", "structure": {"cell": {"a": 12.016, "b": 5.835, "c": 8.118, "beta": 127.51}, "sites": [["Ba", "4i", 0.2515, 0, 0.8037], ["Pd", "4i", 0.2553, 0, 0.3668], ["Pd", "8j", 0.0369, 0.2502, 0.3045], ["Sn", "2a", 0, 0, 0], ["Si", "2d", 0, 0.5, 0.5]], "relaxed_in": "r²SCAN", "starting_structure": "a calculated one from the Alexandria database"}, "values": {"sites": {"Ba": {"Vzz_1e21_V_per_m2": 4.03, "asymmetry": 0.68, "Vzz_axis": "along c (towards a neighbouring Pd)", "isotope": "137Ba", "quadrupole_coupling_size_MHz": 23.0, "highest_NQR_line_MHz": 12.3}, "Pd1": {"Vzz_1e21_V_per_m2": -8.76, "asymmetry": 0.22, "isotope": "105Pd", "quadrupole_coupling_size_MHz": 140, "highest_NQR_line_MHz": 41.6}, "Pd2": {"Vzz_1e21_V_per_m2": -8.85, "asymmetry": 0.35, "isotope": "105Pd", "quadrupole_coupling_size_MHz": 141, "highest_NQR_line_MHz": 41.4}, "Sn": {"Vzz_1e21_V_per_m2": -18.2, "asymmetry": 0.15}, "Si": {"Vzz_1e21_V_per_m2": -4.29, "asymmetry": 0.29}}}, "ground_state": {"method": "r²SCAN", "program": "our DFT code", "energy_above_hull_meV_per_atom": 29, "magnetic_order": "none"}, "notes_on_the_results": {"notes": ["The gradient at Pd1 and Pd2 is what is left of large parts that cancel. In our repeats of gradients over 0.3 × 10²¹ V/m² that passed our other checks, our DFT code's and VASP's sizes differed by over a quarter at 3 of 36 sites of Pd and 12 of 55 of Pt.", "At Pd1, Pd2, Sn and Si, a coarser mesh of k-points may change the gradient by up to a quarter, or by 0.04 × 10²¹ V/m² where it is small."]}, "run_times": {"this_property": ["Our DFT code, r²SCAN single point with electric field gradients, 2 runs (10 atoms): 23 s (864 k-points) and 39 s (1,764 k-points) on 16 vCPUs (AMD EPYC)."]}}